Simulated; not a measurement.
{"formula": "Mn2AlCr3S8", "space_group": "R-3m", "property": "infrared spectrum", "method": {"name": "r²SCAN, from the harmonic vibrations at Γ and the Born charges, with those charges from Berry phases, and with the electronic permittivity in HSE06", "program": "dft", "known_error": "In our tests of r²SCAN on 200 measured infrared and Raman lines of 41 crystals, half of the frequencies were within 1.6% and nine in ten within 7%, soft ones worst, but no intensity was compared with a measurement; none of those tests was on a magnet."}, "notes": ["In our tests HSE06's electronic permittivity was 5% below the measured one in MnO, and 7 to 25% below PBEsol+U's in four oxides.", "By symmetry, the optical modes are 4A1g + 5Eg, seen in Raman spectra alone; 6A2u + 8Eu, seen in infrared spectra alone; and 2A1u + A2g, seen in neither.", "Only a few kinds of bond are examined in naming a mode's motion, so it may also stretch others.", "The lines are at their harmonic, transverse frequencies. Stability away from Γ wasn't calculated. Intensities are areas, averaged over directions and for a mole of the formula as it's written. A relative one has the largest as 100, and is null where symmetry forbids the line. Brackets give the direction of the field that is absorbed. Only the main shares of the kinetic energy are given.", "The remaining notes are on the crystal's structure and ground state.", "r²SCAN can choose the wrong magnetic order, or give one to a crystal that really has none."], "caution": "Some of these results are doubtful; see the notes after them.", "values": {"infrared_active_lines": 14, "strongest_line_cm-1": 324, "its_intensity_km_per_mol": 1159, "total_intensity_km_per_mol": 4705, "highest_polar_longitudinal_frequency_cm-1": 409, "lines": [{"frequency_cm-1": 133, "symmetry": "Eu (⊥ c)", "relative_intensity": 7, "raman_active": false, "kinetic_energy": "Mn 34%, S 33%, Cr 25%"}, {"frequency_cm-1": 134, "symmetry": "A1u", "relative_intensity": null, "raman_active": false, "kinetic_energy": "Cr 56%, S 44%"}, {"frequency_cm-1": 135, "symmetry": "A2u (∥ c)", "relative_intensity": 0, "raman_active": false, "kinetic_energy": "Mn 49%, S 30%"}, {"frequency_cm-1": 137, "symmetry": "Eu (⊥ c)", "relative_intensity": 0, "raman_active": false, "kinetic_energy": "S 43%, Cr 38%"}, {"frequency_cm-1": 141, "symmetry": "A1g", "relative_intensity": null, "raman_active": true, "kinetic_energy": "Mn 82%, S 18%"}, {"frequency_cm-1": 141, "symmetry": "Eg", "relative_intensity": null, "raman_active": true, "kinetic_energy": "Mn 78%, S 22%"}, {"frequency_cm-1": 205, "symmetry": "Eu (⊥ c)", "relative_intensity": 4, "raman_active": false, "kinetic_energy": "Cr 58%, S 24%, Al 18%"}, {"frequency_cm-1": 220, "symmetry": "Eg", "relative_intensity": null, "raman_active": true, "kinetic_energy": "S 99%"}, {"frequency_cm-1": 235, "symmetry": "A2g", "relative_intensity": null, "raman_active": false, "kinetic_energy": "S 100%"}, {"frequency_cm-1": 246, "symmetry": "Eg", "relative_intensity": null, "raman_active": true, "kinetic_energy": "S 100%"}, {"frequency_cm-1": 266, "symmetry": "A2u (∥ c)", "relative_intensity": 7, "raman_active": false, "kinetic_energy": "Cr 50%, Mn 26%, S 22%"}, {"frequency_cm-1": 282, "symmetry": "Eu (⊥ c)", "relative_intensity": 7, "raman_active": false, "kinetic_energy": "Cr 34%, Mn 29%, S 26%", "motion": "stretches Mn–S"}, {"frequency_cm-1": 283, "symmetry": "Eg", "relative_intensity": null, "raman_active": true, "kinetic_energy": "S 93%"}, {"frequency_cm-1": 288, "symmetry": "A1g", "relative_intensity": null, "raman_active": true, "kinetic_energy": "S 94%"}, {"frequency_cm-1": 294, "symmetry": "Eu (⊥ c)", "relative_intensity": 11, "raman_active": false, "kinetic_energy": "S 56%, Cr 36%"}, {"frequency_cm-1": 302, "symmetry": "A1u", "relative_intensity": null, "raman_active": false, "kinetic_energy": "S 56%, Cr 44%"}, {"frequency_cm-1": 307, "symmetry": "Eu (⊥ c)", "relative_intensity": 53, "raman_active": false, "kinetic_energy": "S 58%, Cr 22%, Al 20%", "motion": "stretches Al–S"}, {"frequency_cm-1": 314, "symmetry": "Eu (⊥ c)", "relative_intensity": 80, "raman_active": false, "kinetic_energy": "S 59%, Cr 37%"}, {"frequency_cm-1": 316, "symmetry": "A2u (∥ c)", "relative_intensity": 4, "raman_active": false, "kinetic_energy": "Cr 71%, S 25%"}, {"frequency_cm-1": 324, "symmetry": "A2u (∥ c)", "relative_intensity": 100, "raman_active": false, "kinetic_energy": "S 49%, Al 45%", "motion": "stretches Al–S"}, {"frequency_cm-1": 342, "symmetry": "Eg", "relative_intensity": null, "raman_active": true, "kinetic_energy": "S 86%", "motion": "stretches Mn–S"}, {"frequency_cm-1": 349, "symmetry": "A1g", "relative_intensity": null, "raman_active": true, "kinetic_energy": "S 88%", "motion": "stretches Mn–S"}, {"frequency_cm-1": 361, "symmetry": "A2u (∥ c)", "relative_intensity": 38, "raman_active": false, "kinetic_energy": "S 65%, Cr 32%", "motion": "stretches Mn–S"}, {"frequency_cm-1": 376, "symmetry": "Eu (⊥ c)", "relative_intensity": 91, "raman_active": false, "kinetic_energy": "S 54%, Al 22%, Cr 21%", "motion": "stretches Al–S and Mn–S"}, {"frequency_cm-1": 378, "symmetry": "A1g", "relative_intensity": null, "raman_active": true, "kinetic_energy": "S 100%", "motion": "stretches Mn–S"}, {"frequency_cm-1": 386, "symmetry": "A2u (∥ c)", "relative_intensity": 3, "raman_active": false, "kinetic_energy": "S 62%, Al 30%", "motion": "stretches Al–S"}]}, "structure": {"cell": {"a": 7.162, "c": 17.458}, "sites": [["Mn", "6c", 0, 0, 0.3757], ["Al", "3a", 0, 0, 0], ["Cr", "9d", 0.5, 0, 0.5], ["S", "6c", 0, 0, 0.2383], ["S", "18h", 0.1518, 0.8482, 0.0864]], "relaxed_in": "r²SCAN", "starting_structure": "a calculated one, made by putting other elements into a structure from the Materials Project or the Crystallography Open Database and relaxing it with the learned potential PET-OMat"}, "ground_state": {"method": "r²SCAN", "program": "dft", "energy_above_hull_meV_per_atom": 0, "magnetic_order": "antiferromagnetic"}, "notes_on_the_results": {"notes": ["The second strongest line, at 376 cm⁻¹, is 91% as strong as the strongest, so a small error could make them change places.", "The Born charges, as means over directions and each element's atoms, are 2.07 for Mn, 3.05 for Al, 2.21 for Cr and −1.73 for S. A line's dipole needn't follow from the mean Born charges, since their principal values run from 2.38 to 4.38 for Al and from 1.54 to 3.35 for Cr.", "The remaining notes are on the crystal's structure and ground state.", "Without a U, the gap in r²SCAN of a compound with moments on an open d shell can be several times too narrow."]}, "run_times": {"this_property": ["r²SCAN finite-difference Γ-point phonons with their ground state (28 atoms, 32 k-points, spin-polarised): 4.4 min on 16 vCPUs (AMD EPYC).", "r²SCAN single point with Berry-phase polarisation, 12 runs (28 atoms, 4×4×4 k-mesh, spin-polarised): 14 to 68 s each on 16 vCPUs (AMD EPYC), summing to 9.0 min.", "HSE06 single point (28 atoms, 16 k-points, spin-polarised): 61 s on 16 vCPUs (AMD EPYC).", "HSE06 DFPT permittivity and Born charges with their ground state (28 atoms, 16 k-points, further k-points of its own for the field's response, spin-polarised): 9.6 min on 32 vCPUs (AMD EPYC).", "Together these used 9.0 vCPU-hours."]}}